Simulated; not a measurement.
{"formula": "Ag3RuCl7", "space_group": "Cm", "property": "band gap", "method": {"name": "HSE06, without phonons or spin–orbit coupling", "program": "dft", "known_error": "In our one test on a magnet of a 4d or 5d metal HSE06's gap was about 2 eV wider than the measured one, and in 44 magnetic insulators of 3d metals it missed by 0.7 eV on average."}, "notes": ["The least direct gap is taken within one spin.", "HSE06's band edges were sought on its k-mesh, at points where the ground state's bands lie at or near their edges, and where its own levels pointed to a narrower gap. So a place that symmetry doesn't fix is usually taken from those bands, and is only rough.", "Coordinates of k are in the reciprocal axes of the conventional cell.", "The remaining notes are on the crystal's structure and ground state.", "Without a U, r²SCAN+rVV10 can turn an insulating oxide or halide with moments into a metal.", "r²SCAN+rVV10 can give a metal moments that are too large, or that the real one lacks, and can choose the wrong order."], "caution": "The crystal's structure or ground state is in some doubt; see the notes after the results.", "structure": {"cell": {"a": 8.307, "b": 9.664, "c": 6.337, "beta": 104.91}, "sites": [["Ag", "2a", 0, 0, 0], ["Ag", "4b", 0.0424, 0.2606, 0.47], ["Ru", "2a", 0.5135, 0, 0.945], ["Cl", "2a", 0.0078, 0, 0.4168], ["Cl", "2a", 0.3209, 0, 0.155], ["Cl", "2a", 0.7136, 0, 0.7328], ["Cl", "4b", 0.1646, 0.3251, 0.1568], ["Cl", "4b", 0.3631, 0.1729, 0.7217]], "relaxed_in": "r²SCAN+rVV10", "starting_structure": "a calculated one from the Alexandria database"}, "values": {"band_gap_eV": 0.93, "gap_type": "indirect", "valence_top_at": "near k = (0, 0.4, 0)", "conduction_bottom_at": "zone-boundary point k = (0.5, 0.5, −0.5)", "least_direct_gap_eV": 1.09, "least_direct_gap_at": "zone-boundary point k = (0.5, 0.5, −0.5)"}, "ground_state": {"method": "r²SCAN+rVV10", "program": "dft", "energy_above_hull_meV_per_atom": 50, "band_gap_eV": 0.0, "magnetic_order": "ferromagnetic", "kind_of_order_is_decided_in_this_method": false}, "notes_on_the_results": {"notes": ["Both edges belong to the minority spin.", "The structure was relaxed as a metal's, since r²SCAN+rVV10 leaves it no gap.", "The remaining notes are on the crystal's structure and ground state.", "The magnetic order is undecided, since the lowest states are too close to rank with confidence.", "The ground state leaves out spin–orbit coupling, which is strong on Ru, and can change or remove the moments, and with them the order and any gap."]}, "run_times": {"this_property": ["HSE06 single point with band energies, 2 runs (11 atoms, 75 k-points, bands at 8 k-points, spin-polarised): 2.0 to 2.1 min each on 16 vCPUs (Intel Xeon).", "PBEsol+U single point, 2 runs (11 atoms, 12 k-points, spin-polarised): 7 to 8 s each on 4 vCPUs (Intel Xeon).", "PBEsol+U search for the lowest filling of the orbitals (11 atoms, 12 k-points, spin-polarised, light settings): 32 s on 4 vCPUs (Intel Xeon).", "Together these used 68 vCPU-minutes."]}}